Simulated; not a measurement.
{"title": "HF breaking the last Si–O back bond of (*O)SiF₃, with a second HF as the proton's relay, on amorphous SiO₂ with 1.4 free OH per nm² (after 2 HF), at site 2", "sort": "cleavage of the last back bond", "process": "chemical etching, by neutral molecules or atoms in a vacuum, with no ions, light or solvent", "equation": "(*O)SiF₃ + HF(g) + HF(g) → *OH + HF(g) + SiF₄(g)", "notation": "A star marks an atom that is bound to the rest of the solid, a dot a dangling bond, and (g) one molecule or atom in the gas.", "surface": "amorphous SiO₂ with 1.4 free OH per nm². On the reacting Si atom, F took the place of OH. The surface had already been through (*O)₃SiF + HF(g) → (*O)₂SiF₂ + *OH. Then came (*O)₂SiF₂ + HF(g) → (*O)SiF₃ + *OH. Each earlier step gave the lowest such product that a search found, whatever its barrier. The values are those of this slab's site 2 alone, and a glass's other sites can differ widely, even with the same formula.", "molecules": ["HF, hydrogen fluoride"], "series": [{"series": "A molecule breaks one of a surface atom's bonds (the etchant: HF; the surface: amorphous SiO₂ with 1.4 free OH per nm²; the site: 2; the bond: to *O (a back bond); the atom's end groups: F₃; the atom's bonds to the solid: 1; the earlier steps: 2 × HF)", "what_changes": "the proton's relay", "here": "HF"}, {"series": "A molecule breaks one of a surface atom's bonds (the etchant: HF; the proton's relay: HF; the atom's end groups: F₃; the atom's bonds to the solid: 1; the earlier steps: 2 × HF; the kind of bond: one to the solid)", "what_changes": "the surface and its site", "here": "amorphous SiO₂ with 1.4 free OH per nm²; site 2; (*O)SiF₃; bond to *O (a back bond)"}, {"series": "A molecule breaks one of a surface atom's bonds (the etchant: HF; the proton's relay: HF; the surface: amorphous SiO₂ with 1.4 free OH per nm²; the site: 2; the atom's end groups at first: F; the kind of bond: one to the solid; the earlier steps' gas: HF)", "what_changes": "the number of earlier steps on that atom", "here": "2, (*O)SiF₃, bond to *O (a back bond)"}], "method": {"slab": "The slab was cut from a glass that the learned potential PET-MAD-S 1.6 quenched from the melt, and that r²SCAN+rVV10 relaxed to zero stress. Its lower part is held, and the cut bonds there are capped with H or OH. That potential chose which silanols to condense, and annealed the top, and r²SCAN+rVV10 then chose among several forms. For this record DFT relaxed all but the 34 held atoms of the slab's 98 (Si₂₉H₉O₅₇F₃), in a periodic cell of 12.05 by 12.04 Å at 91° (1.45 nm²) that is 27.5 Å high. The cell's sides and the held atoms' places were set beforehand, with our DFT code, another plane-wave PAW code.", "dft": "Plane-wave PAW DFT in VASP 6.6.1, with a cutoff of 500 eV, the Γ point alone, Gaussian smearing of 0.01 eV and a dipole correction. Each gas is one molecule in a box, at the same cutoff. The PAW datasets are VASP's F_GW_new, H_GW, O_GW_new and Si, whose projectors are applied in real space on slabs. Structures were converged on r²SCAN+rVV10's own forces, to 0.03 eV/Å unless a doubt says otherwise, by our optimiser, in which a learned potential only chooses the next point. Each energy is then a single point from a fresh start, with its total moment held at a whole number. Where a closed shell on a slab had orbitals that polarise easily, or a narrow gap, a start with opposed moments was tried too, and a triplet if that won, if the gap was narrow or, in r²SCAN+rVV10, if one atom had filled and empty levels close together. A molecule with a small gap was tried at other total moments. Other methods began from r²SCAN+rVV10's moments, and on a slab kept an open shell's total. The lowest state is given, and that search can miss a lower one. The values in HSE06-D3(BJ), rev-vdW-DF2 and RPBE are such single points on r²SCAN+rVV10's structures, and not those methods' own minima or saddles. RPBE has no dispersion term, so can put a state that dispersion binds, as it does a large adsorbed molecule, far too high. Short launches in RPBE start each run, seed its spins, and print the charges of r²SCAN+rVV10's orbitals, which they then hold still. Their energies and forces, of which VASP can warn, aren't used. HSE06's exact exchange is on VASP's coarser grid (PRECFOCK = Fast), which by an estimate puts about 1% of such cases off by 0.02 to 0.05 eV, or over 10% of a small value.", "search": "Paths were searched with the potential PET-MAD (PET-MAD-S 1.6, learned from r²SCAN without spin), with D3(BJ) added. From 1 choice of reacting atoms it relaxed 179 poses with the bonds half made, tried to climb from 29 of them to saddles, and drove the bonds from 16 other starts, and found 40 paths, repeats included. 5 of the lowest paths were then tried in DFT. Each saddle has a negative curvature in DFT, and was followed down on both sides. A lower path, or another reaction altogether, may exist. Any barrier between the gas and the path's start wasn't searched for in DFT. Beside those counts, a second search from 40 new starts, with another learned potential, offered DFT two further paths. The lowest product was also sought by a second search, from new starts. Adsorbed forms were then sought again, by 236 relaxations on PET-MAD, this time also keeping those in which a proton passes to a base. DFT relaxed none of the new forms. ", "clusters": "A value “on a cluster” is the slab's in HSE06-D3(BJ), plus the named method's less HSE06-D3(BJ)'s on H15F5O6Si5, which is cut from each structure around the reacting atoms, with H on its 13 cut bonds. A gas is its own cluster. Those runs are PySCF's, all-electron and scalar-relativistic (X2C), with density fitting and no counterpoise correction. The functionals are in x2c-TZVPPall with added diffuse functions, and the VV10 and rVV10 terms are evaluated on densities that were converged without them. Whatever the cluster leaves out, such as most of a molecule's binding by dispersion, stays the hybrid's. As a test of the cut, the change from r²SCAN+rVV10 to HSE06-D3(BJ) in the barrier differs by 0.09 eV between cluster and slab, or 8% of that value. In six steps of deposition, ωB97M-V's values on a cluster lay a mean 0.07 eV (6%) from its values on the whole slab in our DFT code, mostly binding more, and 0.19 eV (25%) for one adsorption.", "zero_point_terms": "They are harmonic, from the vibrations of 10 atoms at and around the reacting bonds, with all the others held. DFT's are from central differences of 0.03 Å, which soften the turning of an X–H, so that a free H₂'s or HF's reads up to about 200i cm⁻¹. "}, "known_errors": ["Where 17 saddles from the same search were set against experiments, mostly for small molecules on silicon and metals, r²SCAN+rVV10's energy from the gas was off by 0.38 eV on average (70% of their mean size), and too low in 16. Against seven measured activation energies of eliminations from silanes, halodisilanes and germanes in the gas, r²SCAN+rVV10 with zero-point terms was off by 0.18 eV on average (8%), and missed our mark on the changes between like reactions (0.28 eV off, or about 100% of their mean size). On those molecules ωB97M-V (7%) and CCSD(T) (5%) met our marks. The highest step of one atom's removal didn't predict the measured activation energies of eight whole etches of Si and SiO₂, and missed our mark. Three of those, all by halogens or their atoms, had a stage for which no path to a stable product was found, and the other five were off by 0.8 eV on average (about 80%). These checks, and any counts of repeated searches, are from calculations in our DFT code, another code. The quickest 26 of 28 steps that were searched afresh in both codes had the same sort of outcome, though in one a search found only a part of the path. Their r²SCAN+rVV10 barriers and other energies differed by a mean 0.018 eV (under 2%), and by at most 0.05 eV but for two reaction energies (0.13 and 0.28 eV), whose searches probably found different products. The other 2 weren't compared.", "In a random 44 steps with a whole barrier, a harder search from another seed moved that by a mean 0.04 eV (3%), and lowered no highest saddle by over 0.05 eV, but in two it found only a barrier 0.3 or 0.5 eV (5 or 48%) higher. Of eight with a partial or stray path, it lowered one by 1.05 eV (75% of those barriers' mean). Of 11 with no barrier, it gave a saddle in one. ", "Energies are electronic ones, extrapolated to no smearing, with no zero-point, thermal or entropy terms and no spin–orbit coupling. They hold for this slab and coverage, and the slab's size wasn't varied for this case.", "A lower adsorbed form may still lie nearby. ", "A surface that earlier steps prepared may not be in its lowest form. "], "doubts": ["This is one patch of 1.5 nm² of one glass, whose sites differ from each other and from other patches'. It has strained small rings, and hollows about 5 Å deep. Its two silanols are a vicinal pair, with no hydrogen bond. One top Si is strongly flattened, and may be unusually reactive.", "Some of these results are doubtful; see the notes after them."], "reacting_bonds": {"mechanism_searched": "The reacting Si atom gains F, and the O atom from which it parts gains H. The proton goes by way of a second HF, which takes it and gives up one of its own.", "site_and_mechanism": "by a relay", "bonds_to_form": ["Si72–F99", "F101–H100", "O70–H102"], "bonds_to_break": ["F99–H100", "F101–H102", "Si72–O70"]}, "outcome": "One saddle was found on the path. The step's largest rise is from the adsorbed complex to the products apart. On the way other bonds change, and later change back (in intermediate 1, O60–Si72 formed). ", "values": [{"quantity": "barrier", "definition": "The energy of the saddle less that of the adsorbed complex. The path itself starts 0.73 eV above the latter, and no barrier between those two was calculated.", "eV": {"r²SCAN+rVV10": 1.17, "HSE06-D3(BJ)": 1.3, "rev-vdW-DF2": 1.18, "RPBE": 1.52, "ωB97M-V on a cluster": 1.29}, "agreement": "The slab's 3 methods with dispersion span 0.13 eV, or 11% of r²SCAN+rVV10's value.", "zero_point_term_to_add_eV": {"r²SCAN+rVV10": 0.01}}, {"quantity": "saddle's energy from the gas", "definition": "The energy of the saddle less that of the reactants apart. It's negative where the saddle lies below the gas's level.", "eV": {"r²SCAN+rVV10": -0.22, "HSE06-D3(BJ)": 0.15, "rev-vdW-DF2": -0.02, "RPBE": 1.04, "ωB97M-V on a cluster": 0.08}, "agreement": "The slab's 3 methods with dispersion disagree on the sign, and span 0.37 eV, or 168% of r²SCAN+rVV10's value. RPBE, without dispersion, has the opposite sign to r²SCAN+rVV10. ωB97M-V on a cluster has the opposite sign to r²SCAN+rVV10.", "zero_point_term_to_add_eV": {"r²SCAN+rVV10": 0.15}}, {"quantity": "reverse barrier", "definition": "The energy of the saddle less that of the path's end.", "eV": {"r²SCAN+rVV10": 0.78, "HSE06-D3(BJ)": 0.94, "rev-vdW-DF2": 0.84, "RPBE": 1.15, "ωB97M-V on a cluster": 0.87}, "agreement": "The slab's 3 methods with dispersion span 0.16 eV, or 21% of r²SCAN+rVV10's value.", "zero_point_term_to_add_eV": {"r²SCAN+rVV10": -0.02}}, {"quantity": "largest rise", "definition": "Each method's own largest rise from one state to a later one, between the reactants and the products, among the states that it calculated. In r²SCAN+rVV10 it's from the adsorbed complex to the products apart. In r²SCAN+rVV10 its surface after the step lies 0.18 eV above the lowest product found, so a better way to the gas may need up to that much less.", "eV": {"r²SCAN+rVV10": 1.46, "HSE06-D3(BJ)": 1.34, "rev-vdW-DF2": 1.25, "RPBE": 1.52, "ωB97M-V on a cluster": 1.37}, "agreement": "The slab's 3 methods with dispersion span 0.21 eV, or 14% of r²SCAN+rVV10's value.", "zero_point_term_to_add_eV": {"r²SCAN+rVV10": -0.1}}, {"quantity": "adsorption energy", "definition": "The energy of the adsorbed complex less that of the reactants apart. It's negative where the gas binds, before it reacts. Only places near the reacting sites were searched.", "eV": {"r²SCAN+rVV10": -1.39, "HSE06-D3(BJ)": -1.15, "rev-vdW-DF2": -1.21, "RPBE": -0.48, "ωB97M-V on a cluster": -1.21}, "agreement": "The slab's 3 methods with dispersion agree on the sign, and span 0.24 eV, or 17% of r²SCAN+rVV10's value. RPBE, without dispersion, has the same sign as r²SCAN+rVV10.", "zero_point_term_to_add_eV": {"r²SCAN+rVV10": 0.15}}, {"quantity": "reaction energy", "definition": "The energy of the products apart less that of the reactants apart. It's negative where the step releases energy. The surface after was relaxed from this path's end, and may not be in its lowest form.", "eV": {"r²SCAN+rVV10": 0.07, "HSE06-D3(BJ)": 0.19, "rev-vdW-DF2": 0.04, "RPBE": -0.17, "ωB97M-V on a cluster": 0.16}, "agreement": "The slab's 3 methods with dispersion agree on the sign, and span 0.15 eV. RPBE, without dispersion, has the opposite sign to r²SCAN+rVV10.", "zero_point_term_to_add_eV": {"r²SCAN+rVV10": 0.05}}, {"quantity": "reaction energy to the lowest product found", "definition": "The same equation's energy, to the lowest product of a separate search over sites and conformers, which a learned potential proposed and DFT relaxed. No path to that product is given. This case's series take this value. Its route or site: by a relay. In it O70 is bonded to H102 and Si79; H102 is bonded to O70.", "eV": {"r²SCAN+rVV10": -0.11, "HSE06-D3(BJ)": -0.04, "rev-vdW-DF2": -0.15, "RPBE": -0.47}, "agreement": "The slab's 3 methods with dispersion agree on the sign, and span 0.11 eV, or 100% of r²SCAN+rVV10's value. RPBE, without dispersion, has the same sign as r²SCAN+rVV10."}, {"quantity": "reaction energy before anything leaves", "definition": "The energy of the path's end less that of the reactants apart.", "eV": {"r²SCAN+rVV10": -1.01, "HSE06-D3(BJ)": -0.79, "rev-vdW-DF2": -0.86, "RPBE": -0.11, "ωB97M-V on a cluster": -0.79}, "agreement": "The slab's 3 methods with dispersion agree on the sign, and span 0.22 eV, or 22% of r²SCAN+rVV10's value. RPBE, without dispersion, has the same sign as r²SCAN+rVV10.", "zero_point_term_to_add_eV": {"r²SCAN+rVV10": 0.17}}, {"quantity": "desorption energy of what leaves", "definition": "The energy of the products apart less that of the path's end. It includes the surface's relaxation afterwards, and no barrier to it was searched for. In r²SCAN+rVV10 its surface after the step lies 0.18 eV above the lowest product found, so a better way to the gas may need up to that much less.", "eV": {"r²SCAN+rVV10": 1.08, "HSE06-D3(BJ)": 0.97, "rev-vdW-DF2": 0.91, "RPBE": -0.06, "ωB97M-V on a cluster": 0.95}, "agreement": "The slab's 3 methods with dispersion agree on the sign, and span 0.17 eV, or 16% of r²SCAN+rVV10's value. RPBE, without dispersion, has the opposite sign to r²SCAN+rVV10.", "zero_point_term_to_add_eV": {"r²SCAN+rVV10": -0.13}}], "rate_constants": {"about": "log₁₀ of rates in s⁻¹ over one saddle at one site, by harmonic transition-state theory. Each takes its method's energies, and r²SCAN+rVV10's quantum vibrations of the atoms that the zero-point terms cover, with those under 50 cm⁻¹ raised to that. The spread is that of the methods with dispersion. It isn't the whole error, since tunnelling, other paths, anharmonic motion and the other atoms' entropy are left out. None is given where a barrier is too low for the theory, or from a molecule that the method binds by under 3kT. They haven't been checked against measurements, and aren't rates of growth or etching.", "tables": [{"of": "From the adsorbed complex over the saddle. The molecule can desorb instead, so this doesn't rank gases by how readily they react. The products lie above this saddle, so the whole step can be far slower. ", "rates": [{"celsius": 25, "log10_per_second": {"r²SCAN+rVV10": -8.2, "HSE06-D3(BJ)": -10.5, "rev-vdW-DF2": -8.5, "RPBE": -14.2, "ωB97M-V on a cluster": -10.3}, "spread_in_decades": 2.3}, {"celsius": 250, "log10_per_second": {"r²SCAN+rVV10": 0.3, "HSE06-D3(BJ)": -1.0, "rev-vdW-DF2": 0.1, "RPBE": -3.1, "ωB97M-V on a cluster": -0.9}, "spread_in_decades": 1.3}, {"celsius": 600, "log10_per_second": {"r²SCAN+rVV10": 4.9, "HSE06-D3(BJ)": 4.1, "rev-vdW-DF2": 4.8, "RPBE": 2.8, "ωB97M-V on a cluster": 4.1}, "spread_in_decades": 0.8}]}, {"of": "Backwards from the path's end over the saddle. The molecule can desorb instead, so this doesn't rank gases by how readily they react.", "rates": [{"celsius": 25, "log10_per_second": {"r²SCAN+rVV10": -1.9, "HSE06-D3(BJ)": -4.5, "rev-vdW-DF2": -2.8, "RPBE": null, "ωB97M-V on a cluster": -3.3}, "spread_in_decades": 2.6}, {"celsius": 250, "log10_per_second": {"r²SCAN+rVV10": 3.5, "HSE06-D3(BJ)": 2.0, "rev-vdW-DF2": 3.0, "RPBE": null, "ωB97M-V on a cluster": 2.7}, "spread_in_decades": 1.5}, {"celsius": 600, "log10_per_second": {"r²SCAN+rVV10": 6.4, "HSE06-D3(BJ)": 5.5, "rev-vdW-DF2": 6.1, "RPBE": null, "ωB97M-V on a cluster": 5.9}, "spread_in_decades": 0.9}]}]}, "notes": ["Where two minima follow each other on the path, the saddle between them wasn't located. They can differ in conformation or in bonding.", "No saddle was located between intermediate 1 and the path's end. But a chain of 24 DFT points joins them, in steps of at most 0.45 Å for an atom and 0.15 Å for a bond, and in r²SCAN+rVV10 its top lies at -0.68 eV, against -0.22 eV for the saddle."], "states": {"about": "All of these are r²SCAN+rVV10's, unless a key names another method. An atom's number is its place in the cell, and a bonded neighbour is any atom within about 1.3 times the sum of the covalent radii, which at a saddle can be a mere contact. Energies count from the surface before the step, with any arriving gas far away. An imaginary wavenumber is from DFT's curvature along a direction that the optimiser's model gave, so its size is roughly a lower limit. Stiff vibrations are the harmonic ones above 1300 cm⁻¹, of the atoms around the reacting bonds alone. A slab's gap and edges are those of the whole thin slab at its k-points, surface states and underside included, so they aren't the material's own. Where a molecule has no bound empty level, its LUMO is a state of its box. The dipole is the whole cell's, and is positive where its positive end is on top. Bader's charges are from VASP's smooth valence density, in basins that critic2 found, and in tests lay up to 0.23 e from those of our DFT code (about 6% of Si's, and 10% of H's). ", "in_order": [{"state": "the surface before the step", "is": "a minimum", "lengths_Å": {"Si72–O70": 1.59}, "bonded_neighbours_Å": {"O70": "Si72 1.59, Si79 1.62", "Si72": "F94 1.56, F95 1.57, F97 1.58, O70 1.59"}, "bader_charges_e": {"O70": -1.62, "Si72": 3.28}, "gap_eV": {"r²SCAN+rVV10": 5.92, "HSE06-D3(BJ)": 7.06}, "band_edges_from_the_vacuum_eV": {"r²SCAN+rVV10": {"highest_filled": -8.3, "lowest_empty": -2.38}, "HSE06-D3(BJ)": {"highest_filled": -9.25, "lowest_empty": -2.19}}, "dipole_e_Å": -0.7, "angles_deg": {"Si72–O70–Si79": 143}}, {"state": "the first arriving gas", "is": "a molecule of HF", "lengths_Å": {"F99–H100": 0.92}, "stiff_vibrations_per_cm": [4055], "bonded_neighbours_Å": {"F99": "H100 0.92", "H100": "F99 0.92"}, "bader_charges_e": {"F99": -0.77, "H100": 0.77}, "homo_lumo_gap_eV": {"r²SCAN+rVV10": 9.72, "HSE06-D3(BJ)": 10.73}}, {"state": "the second arriving gas", "is": "a molecule of HF", "lengths_Å": {"F101–H102": 0.92}, "stiff_vibrations_per_cm": [4055], "bonded_neighbours_Å": {"F101": "H102 0.92", "H102": "F101 0.92"}, "bader_charges_e": {"F101": -0.77, "H102": 0.77}, "homo_lumo_gap_eV": {"r²SCAN+rVV10": 9.72, "HSE06-D3(BJ)": 10.73}}, {"state": "the adsorbed complex", "is": "a minimum off the path, the lowest that was found with the gas whole, which may lie at another site", "energy_eV": -1.39, "lengths_Å": {"F101–H100": 1.4, "F99–H100": 1.01, "F101–H102": 0.99, "F99–Si71": 1.84, "H102–O80": 1.55}, "stiff_vibrations_per_cm": [2392, 2882], "bonded_neighbours_Å": {"Si71": "O65 1.69, O78 1.71, O90 1.71, O66 1.76, F99 1.84", "O80": "Si75 1.67, Si79 1.67", "F99": "H100 1.01, Si71 1.84", "H100": "F99 1.01", "F101": "H102 0.99", "H102": "F101 0.99"}, "bader_charges_e": {"Si71": 3.25, "O80": -1.59, "F99": -0.82, "H100": 0.8, "F101": -0.8, "H102": 0.79, "sum over the atoms from the gas": -0.04}, "gap_eV": {"r²SCAN+rVV10": 5.56, "HSE06-D3(BJ)": 6.67}, "dipole_e_Å": -0.49, "other_bonds_since_the_reactants": "Si71–F99 formed"}, {"state": "the path's start", "is": "a minimum", "energy_eV": -0.66, "lengths_Å": {"Si72–F99": 2.82, "F101–H100": 1.65, "O70–H102": 2.71, "F99–H100": 0.94, "F101–H102": 0.95, "Si72–O70": 1.61}}, {"state": "the saddle", "is": "a saddle", "energy_eV": -0.22, "lengths_Å": {"Si72–F99": 2.0, "F101–H100": 1.42, "O70–H102": 1.61, "F99–H100": 1.0, "F101–H102": 0.97, "Si72–O70": 1.7}, "angles_deg": {"H100–F99–Si72": 109, "O70–Si72–F99": 82, "F99–H100–F101": 158, "H102–F101–H100": 87, "F101–H102–O70": 150, "Si72–O70–H102": 111}, "stiff_vibrations_per_cm": [1313, 2673, 3163], "bonded_neighbours_Å": {"O70": "Si79 1.64, Si72 1.70", "Si72": "F95 1.59, F94 1.61, F97 1.63, F99 2.00, O70 1.70", "F99": "H100 1.00, Si72 2.00", "H100": "F99 1.00", "F101": "H102 0.97", "H102": "F101 0.97"}, "bader_charges_e": {"O70": -1.6, "Si72": 3.29, "F99": -0.82, "H100": 0.79, "F101": -0.76, "H102": 0.76}, "gap_eV": {"r²SCAN+rVV10": 5.84, "HSE06-D3(BJ)": 7.0}, "dipole_e_Å": -1.0}, {"state": "intermediate 1", "is": "a minimum", "energy_eV": -0.84, "lengths_Å": {"Si72–F99": 1.65, "F101–H100": 0.94, "O70–H102": 0.99, "F99–H100": 1.8, "F101–H102": 1.65, "Si72–O70": 1.94}, "other_bonds_since_the_reactants": "O60–Si72 formed"}, {"state": "the path's end", "is": "a minimum", "energy_eV": -1.01, "lengths_Å": {"Si72–F99": 1.56, "F101–H100": 0.97, "O70–H102": 0.98, "F99–H100": 3.42, "F101–H102": 1.67, "Si72–O70": 4.39}, "stiff_vibrations_per_cm": [3101, 3513], "bonded_neighbours_Å": {"O70": "H102 0.98, Si79 1.61", "Si72": "F94 1.56, F99 1.56, F95 1.57, F97 1.57", "F99": "Si72 1.56", "H100": "F101 0.97", "F101": "H100 0.97", "H102": "O70 0.98"}, "bader_charges_e": {"O70": -1.51, "Si72": 3.29, "F99": -0.83, "H100": 0.76, "F101": -0.79, "H102": 0.7}, "gap_eV": {"r²SCAN+rVV10": 5.92, "HSE06-D3(BJ)": 7.06}, "dipole_e_Å": -0.44, "other_bonds_since_the_reactants": "O50–Si71 formed"}, {"state": "the surface after the step", "is": "a minimum", "lengths_Å": {"O70–H102": 0.96}, "stiff_vibrations_per_cm": [3816], "bonded_neighbours_Å": {"O70": "H102 0.96, Si79 1.62", "H102": "O70 0.96"}, "bader_charges_e": {"O70": -1.48, "H102": 0.68}, "gap_eV": {"r²SCAN+rVV10": 6.03, "HSE06-D3(BJ)": 7.14}, "band_edges_from_the_vacuum_eV": {"r²SCAN+rVV10": {"highest_filled": -7.86, "lowest_empty": -1.83}, "HSE06-D3(BJ)": {"highest_filled": -8.81, "lowest_empty": -1.67}}, "dipole_e_Å": -0.21}, {"state": "the first leaving gas", "is": "a molecule of HF", "lengths_Å": {"F101–H100": 0.92}, "stiff_vibrations_per_cm": [4051], "bonded_neighbours_Å": {"H100": "F101 0.92", "F101": "H100 0.92"}, "bader_charges_e": {"H100": 0.74, "F101": -0.74}, "homo_lumo_gap_eV": {"r²SCAN+rVV10": 9.71, "HSE06-D3(BJ)": 10.72}}, {"state": "the second leaving gas", "is": "a molecule of SiF₄", "lengths_Å": {"Si72–F99": 1.56}, "bonded_neighbours_Å": {"Si72": "F97 1.56, F95 1.56, F94 1.56, F99 1.56", "F99": "Si72 1.56"}, "bader_charges_e": {"Si72": 3.3, "F99": -0.82}, "homo_lumo_gap_eV": {"r²SCAN+rVV10": 10.5, "HSE06-D3(BJ)": 11.51}}]}, "structures": {"about": "Positions in Å of the reacting groups and the atoms that hold them, with the vacuum along +z. The minima and saddles are r²SCAN+rVV10's. The slab is periodic in its plane, so two bonded atoms may be printed a cell apart.", "the path's start": "O70 10.02 6.77 15.40; Si72 8.93 5.69 15.92; Si79 11.58 6.50 15.10; F94 7.45 6.11 15.69; F95 9.16 5.32 17.42; F97 9.29 4.39 15.09; F99 8.54 8.14 17.28; H100 9.34 8.63 17.17; F101 10.79 9.39 16.94; H102 11.40 8.84 16.46", "the saddle": "O70 9.83 7.08 15.01; Si72 8.42 6.21 15.38; Si79 11.38 6.56 14.99; F94 6.88 5.78 15.21; F95 8.45 6.39 16.96; F97 9.07 4.74 15.14; F99 7.58 8.01 15.14; H100 8.17 8.71 15.54; F101 9.34 9.28 16.10; H102 9.82 8.51 15.77", "the path's end": "O70 9.86 7.83 14.33; Si72 5.94 6.32 15.61; Si79 11.10 6.93 14.81; F94 5.48 5.50 14.37; F95 5.28 5.74 16.91; F97 7.49 6.32 15.81; F99 5.45 7.80 15.44; H100 8.00 10.06 15.16; F101 8.16 9.28 15.71; H102 9.27 8.31 14.95"}, "notes_on_the_results": {"doubts": ["The path's start lies 0.73 eV above the adsorbed complex. No path up to it was converged, so a higher saddle may lie there.", "In the adsorbed complex a molecule is bonded to Si71, away from the reacting bond. The gas binds there by 1.39 eV in r²SCAN+rVV10, so much of a barrier that counts from there may be its release."]}, "run_times": ["search for the lowest product with the learned potential PET-MAD and D3(BJ), 4 runs (96 to 102 atoms): 282 to 661 s each on 16 vCPUs (AMD EPYC, Intel Xeon).", "relaxations with the learned potential PET-MAD and D3(BJ) (98 atoms): 510 s on 8 vCPUs (AMD EPYC).", "search for the step's paths with the learned potential PET-MAD and D3(BJ) (102 atoms): 5,404 s on 16 vCPUs (AMD EPYC).", "starts for a second search with the learned potential PET-MAD and D3(BJ) (102 atoms): 569 s on 8 vCPUs (AMD EPYC).", "searches for saddles and their ends with a learned potential, and not DFT (102 atoms): 54 s on one shared H100.", "single points on a second search's paths with the learned potential PET-MAD and D3(BJ) (102 atoms): 297 s on 4 vCPUs (Intel Xeon).", "first guesses at the step's saddles with the learned potential PET-MAD and D3(BJ) (100 atoms): 350 s on 16 vCPUs (Intel Xeon).", "relaxations with a learned potential, and not DFT (95 atoms): 41 s on one shared H100.", "checks of the proposed structures with the learned potential PET-MAD and D3(BJ) (100 atoms): 48 s on 8 vCPUs (AMD EPYC).", "search for adsorbed complexes with the learned potential PET-MAD and D3(BJ), 4 runs (102 atoms): 768 to 1,028 s each on 16 vCPUs (AMD EPYC, Intel Xeon).", "single points of a molecule or a capped cluster in HSE06-D3(BJ), ωB97M-V, r²SCAN+rVV10, in a triple-zeta basis, in PySCF, 4 runs (27 to 31 atoms): 223 to 310 s each on 16 vCPUs (AMD EPYC).", "single points of a molecule or a capped cluster in HSE06-D3(BJ), ωB97M-V, r²SCAN+rVV10, in a triple-zeta basis, in PySCF, 4 runs (2 to 24 atoms): 6 to 177 s each on 8 vCPUs (AMD EPYC, Intel Xeon)."]}